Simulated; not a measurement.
{"formula": "SrCaPd2Sn4", "space_group": "Amm2", "property": "surface energy and work function", "of": {"face": "(1 0 0)", "terminations": ["half a plane of Sn, with CaPd at 1.50 Å beneath it as cut", "half a plane of Sn, with Sn at 0.72 Å and SrPd at 2.26 Å beneath it as cut"]}, "method": {"name": "r²SCAN on a slab", "program": "dft", "known_error": "In our r²SCAN tests, work functions were 0.2 eV too low on average and up to 0.7 (37 faces of 16 crystals), and five elements' mean surface energies within 21% of measurement; compounds' are untested."}, "notes": ["The surface stress is rough: in our test on one face of a metal, it went from 0.8 to 1.9 N/m with the mesh and the thickness.", "The cut leaves half of one plane on each side, and a face that ends in a whole plane can have very different values.", "The cut breaks 13.6 Ca–Sn (3.28 to 3.66 Å), 9.7 Pd–Sn (2.77 to 2.81 Å), 7.8 Sn–Sn (3.01 to 3.48 Å), 3.9 Sr–Ca (4.05 Å) and 3.9 Sr–Sn (3.32 Å) bonds per nm², for the two new faces together.", "The slab's two sides differ, so its energy and stress are their means, and any pair of numbers is in the order of the terminations.", "The slab is bare and stoichiometric. A learned potential (PET-OMat) chose its cut and starting positions, from which r²SCAN relaxed it, with its middle held. A reconstruction may have been missed, and no other thickness was tried.", "The values leave out spin–orbit coupling."], "values": {"mean_surface_energy_J_per_m2": 0.78, "work_function_eV": [3.92, 4.41], "mean_tensile_surface_stress_averaged_over_directions_N_per_m": 1.0, "outer_atoms_move_out_from_slab_middle_A": [{"Sn": -0.15}, {"Sn": 0.1}]}, "structure": {"cell": {"a": 7.526, "b": 4.461, "c": 11.567}, "sites": [["Sr", "2a", 0, 0, 0], ["Ca", "2b", 0.5, 0, 0.1305], ["Pd", "2a", 0, 0, 0.2721], ["Pd", "2b", 0.5, 0, 0.8593], ["Sn", "4c", 0.2052, 0, 0.7108], ["Sn", "4c", 0.3002, 0, 0.4163]], "relaxed_in": "r²SCAN", "starting_structure": "a calculated one from the Open Quantum Materials Database", "slab": {"atoms": 32, "thickness_A": 15.1, "surface_cell": {"a": 6.2, "b": 8.84, "gamma": 70.2}}}, "ground_state": {"method": "r²SCAN", "program": "dft", "energy_above_hull_meV_per_atom": 12, "magnetic_order": "none"}, "notes_on_the_results": {"notes": ["Another cut of this face gives 0.76 J/m², as the mean of its two sides.", "Another cut of this face gives 0.78 J/m², as the mean of its two sides.", "Another cut of this face gives 0.88 J/m²."]}, "run_times": {"this_property": ["The learned potential PET-OMat, first guess at the structure, which DFT may not use (8 atoms): 7 s on 4 vCPUs (Intel Xeon).", "The learned potential PET-OMat, screening and relaxations of candidate slabs, 3 runs (at most 112 atoms): from 28 s (1 face) to 3.8 min (14 faces) on 16 vCPUs, summing to 4.8 min.", "r²SCAN relaxation in a fixed cell, 6 runs (cell with vacuum): from 57 s (24 atoms, 45 k-points, 5 steps) to 2.1 min (32 atoms, 30 k-points, 5 steps) on 16 vCPUs, summing to 7.8 min.", "r²SCAN single point, 10 runs: from 18 s (8 atoms, 1,200 k-points) to 3.8 min (32 atoms, 63 k-points, cell with vacuum) on 16 vCPUs, summing to 18 min.", "Together these used 8.1 vCPU-hours.", "These runs were for 6 cuts of its faces together."]}}